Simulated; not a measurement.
{"formula": "SrMg2Pt2", "space_group": "I4/mmm", "property": "optical response and colour of a metal", "method": {"name": "r²SCAN", "program": "dft", "known_error": "In our tests on 21 metals, its reflectance near 633 nm missed the measured one by 4 percentage points in the median, but by 19 to 28 in copper, TiN and AuAl₂, and in an earlier test by 38 in VN."}, "notes": ["The spectrum is that of independent particles, without local fields or spin–orbit coupling. The free electrons' damping isn't calculated, but taken as 0.1 eV. The transitions between bands are smeared by 0.1 eV, and their lifetimes, which would smooth peaks and dips, are left out.", "A reflectance is a flat surface's at normal incidence, and the colour is that of its mirror reflection in daylight. They and ε are means over polarisations. The film is free-standing and has that mean ε, and the sunlight is AM1.5G. The sphere is far smaller than the wavelength, and a value for a range is a mean over photon energy. The dip is the lowest clear local minimum from 390 to 750 nm, and its place is only rough.", "The lowest plasmon is taken as the first energy at which ε₁ rises through zero with an ε₂ under 2, or under 5 if that zero is sharp. The strongest peak of energy loss can lie far higher."], "values": {"unscreened_plasma_energy_of_free_electrons_eV": 5.2, "least_unscreened_plasma_energy_over_polarisations_eV": 4.18, "polarisation_of_plasmon_and_onset": "along c", "lowest_plasmon_eV": 7.04, "interband_onset_eV": null, "reflectance_percent": {"450 nm": 50, "550 nm": 52, "633 nm": 46, "650 nm": 45}, "permittivity_at_633_nm": {"ε1": 3.7, "ε2": 13}, "dip_in_reflectance": {"wavelength_nm": 650, "reflectance_percent": 45}, "interband_ε2": {"0.5 eV": 31, "0.75 eV": 26, "1 eV": 17, "1.25 eV": 12, "1.5 eV": 9.7, "2 eV": 14, "3 eV": 10, "5 eV": 3.6}, "colour_CIELAB": {"L*": 76, "a*": -2, "b*": 0, "C*": 3}, "sunlight_absorbed_by_an_opaque_piece_percent": 42, "daylight_through_a_10_nm_film_percent": 30, "width_of_hyperbolic_range_eV": 0.0, "absorption_of_a_small_sphere_in_water_um2_per_um3": {"400 to 700 nm": 20, "700 to 1350 nm": 8.0}, "mean_interband_ε2_from_800_to_2500_nm": 18}, "structure": {"cell": {"a": 4.269, "c": 11.84}, "sites": [["Sr", "2a", 0, 0, 0], ["Mg", "4d", 0, 0.5, 0.25], ["Pt", "4e", 0, 0, 0.3881]], "relaxed_in": "r²SCAN", "starting_structure": "a calculated one from the Open Quantum Materials Database"}, "ground_state": {"method": "r²SCAN", "program": "dft", "energy_above_hull_meV_per_atom": 0, "magnetic_order": "none"}, "notes_on_the_results": {"notes": ["The free electrons' plasma energy is 5.20 eV (4.2 across c and 6.8 along c). The plasmon is given for light polarised along c, where the crystal conducts best. With the transitions between bands, the lowest plasmon lies at 7.04 eV, where that polarisation's ε₁ rises through zero and ε₂, with the free electrons' part, is 1.5. By axis, the lowest plasmons are: none under 8 eV (a zero at 1.43 eV is too damped) across c and 7.04 eV along c.", "Up to 8 eV, the mean ε₂ of the transitions between bands has a local peak of 16 at 2.1 eV. For light polarised along c, the ε₂ of the transitions between bands is already over 1 at 0.3 eV, the lowest energy that is looked at, so no onset is given. A clear window, in which it stays under 1 just above the plasmon, is looked for only where the plasmon lies under 5 eV.", "At 633 nm, by axis, ε is 7.4 + 15i across c and −3.8 + 10i along c. Depending on the polarisation, it reflects 43% across c and 52% along c, a contrast of 9 points.", "The absorption of a small sphere of it in water has no strong, clear peak between 0.5 and 5 eV, but rises to 149 μm² per μm³ by 5 eV. The sphere's plasmon needs ε₁ near −3.5 and a small ε₂.", "From 1.43 eV to 2.94 eV, ε₁ is negative for one polarisation and positive for another. But to count as hyperbolic it has to be larger in size than ε₂ in both, and no such range is 0.05 eV wide. Within that stretch it comes nearest at 1.88 eV, where ε is 6.7 + 12i across c and −5.6 + 8.4i along c."]}, "run_times": {"this_property": ["r²SCAN single point with independent-particle optics (5 atoms, 576 k-points, 47 empty bands): 8.6 min on 4 vCPUs (AMD EPYC)."]}}